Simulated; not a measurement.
{"formula": "TmNi4B", "space_group": "P6/mmm", "property": "plasma frequency and Fermi velocity", "method": {"name": "r²SCAN", "program": "Our DFT code and BoltzTraP2 26.3.1", "known_error": "In our tests on 28 metals, its plasma frequencies missed the measured ones by 13% in the median and were mostly too high, most of all in the magnets Fe and FeSn, at 1.7 and 2.6 times the measured."}, "notes": ["BoltzTraP2 interpolated the bands from 320 irreducible k-points. The sums over the Fermi surface are at 300 K, without spin–orbit coupling. The plasma frequency is Drude's, unscreened. All electrons are taken to have one mean free path λ, which isn't calculated. Correlations that make electrons heavier are left out.", "The remaining notes are on the crystal's structure and ground state.", "Tm is calculated as trivalent, with its 4f electrons held in the core, so their moment and levels are left out. Its PAW file is pslibrary's, regenerated with an added f projector that was set by agreement with VASP."], "structure": {"cell": {"a": 4.892, "c": 6.875}, "sites": [["Tm", "1a", 0, 0, 0], ["Tm", "1b", 0, 0, 0.5], ["Ni", "2c", "1/3", "2/3", 0], ["Ni", "6i", 0.5, 0, 0.2909], ["B", "2d", "1/3", "2/3", 0.5]], "relaxed_in": "r²SCAN", "starting_structure": "a measured one from the Crystallography Open Database"}, "values": {"plasma_frequency_eV": 3.72, "rms_fermi_velocity_1e5_m_per_s": 4.13, "resistivity_times_mean_free_path_1e-16_ohm_m2": 15.4, "lowest_plasma_frequency_eV": 2.89, "highest_plasma_frequency_eV": 4.99, "resistivity_times_mean_free_path_along_best_axis_1e-16_ohm_m2": 9.01, "resistivity_times_mean_free_path_along_worst_axis_1e-16_ohm_m2": 23.9}, "ground_state": {"method": "r²SCAN", "program": "our DFT code", "energy_above_hull_meV_per_atom": 0, "magnetic_order_without_4f_moments": "none"}, "notes_on_the_results": {"notes": ["The plasma frequency is 2.89 eV in the ab plane and 4.99 along c, with a root mean square of 3.72. On their own k-mesh, these sums have 0.37 states per eV and atom at the Fermi level.", "The resistivity times λ is 23.9 × 10⁻¹⁶ Ω m² in the ab plane and 9.01 along c, with a harmonic mean of 15.4."]}, "run_times": {"this_property": ["Our DFT code, r²SCAN single point with band energies (12 atoms, 384 k-points, bands at 56 k-points): 19 s on 4 vCPUs (AMD EPYC).", "Our DFT code, r²SCAN single point with band energies, 4 runs (12 atoms, 384 k-points): from 9 s (bands at 144 k-points) to 16 s (bands at 320 k-points) on 16 vCPUs (AMD EPYC), summing to 54 s.", "BoltzTraP2, band interpolation and Boltzmann transport, 3 runs (12 atoms): from 4 s (9 bands, 56 irreducible k-points) to 7 s (9 bands, 320 irreducible k-points) on 4 vCPUs (AMD EPYC), summing to 15 s.", "Together these used 17 vCPU-minutes."]}}